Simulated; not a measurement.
{"formula": "La5Mg4Cu", "space_group": "P4/mmm", "property": "orbital make-up of the electronic states", "method": {"name": "r²SCAN, with Löwdin's projections of the states", "program": "our DFT code", "known_error": "In our tests on 61 crystals, our DFT code and VASP agreed within 0.05 eV on a centre and 1 point on a share nine times in ten, but another choice of orbitals often changes a share by 10 to 60% of itself, and typically moves a centre by 0.1 eV, or by 0.3 for an early metal's d and 0.7 for a metal's p."}, "notes": ["Our DFT code projects the states on free atoms' orbitals, made orthogonal by Löwdin's method, and our own script averages over energy, so counts and shares are approximate.", "A shell's centre is the mean energy of the middle 80% of its filled states, over all its element's atoms, and its marks are the means around their 10% and 90% points. Its count includes its share of the bonds, so a formally empty shell has one too.", "Energies are from the Fermi level, and states are counted down to −12 eV, or −17 for La 5d. A shell may have gaps between its marks, so its centre is a mean and needn't be a level. Weight in a distant band can pull a mark far out, and the centre too.", "Densities of states are of both spins, and are converged to about 5%, except beside narrow peaks and in dips. Those at the Fermi level are averaged over about 0.1 eV, so beside a steep edge they take in its tail.", "The rest of the states lies in shells that aren't named, such as most elements' outer s, or in no orbital, as between the atoms. Most metals' empty p shells aren't projected on, so their neighbours' counts and shares take in part of that weight.", "The d shell of La is wide enough to take in part of the neighbours' states, so its weight in the filled states and at the Fermi level can be too high.", "The f shell of La is empty in the free atom, so its count is mixed in from other states, and its weight in the filled states and at the Fermi level depends much on the projection."], "caution": "The crystal's structure or ground state is in some doubt; see the notes after the results.", "values": {"filled_shells": {"La 5d": {"electrons_per_atom": 2.7, "centre_eV": -1.23, "lower_mark_eV": -3.0, "upper_mark_eV": -0.2}, "La 4f": {"electrons_per_atom": 0.1, "centre_eV": -0.79, "lower_mark_eV": -2.7, "upper_mark_eV": -0.1}, "Cu 3d": {"electrons_per_atom": 9.7, "centre_eV": -2.95, "lower_mark_eV": -3.3, "upper_mark_eV": -2.6}}, "states_at_the_fermi_level_per_eV_per_atom": 0.92, "mean_states_per_eV_per_atom_in_ranges_from_the_fermi_level": {"−1.5 to 0 eV": 0.88, "−0.3 to 0 eV": 0.88, "0 to 0.3 eV": 1.0, "0 to 1.5 eV": 1.12}, "shares_at_the_fermi_level_percent": {"La 5d": 75, "La 4f": 6, "Cu 3d": 2, "the rest": 17}, "states_at_the_fermi_level_per_eV_per_atom_of_its_element": {"La 5d": 1.37, "La 4f": 0.12, "Cu 3d": 0.2}}, "structure": {"cell": {"a": 3.867, "c": 20.04}, "sites": [["La", "1a", 0, 0, 0], ["La", "2g", 0, 0, 0.2057], ["La", "2g", 0, 0, 0.419], ["Mg", "2h", 0.5, 0.5, 0.1029], ["Mg", "2h", 0.5, 0.5, 0.3099], ["Cu", "1d", 0.5, 0.5, 0.5]], "relaxed_in": "r²SCAN", "starting_structure": "a calculated one from the Alexandria database"}, "ground_state": {"method": "r²SCAN", "program": "our DFT code", "energy_above_hull_meV_per_atom": 20, "magnetic_order": "ferrimagnetic", "kind_of_order_is_decided_in_this_method": false}, "notes_on_the_results": {"notes": ["Within 1.5 eV of the Fermi level the density of states, per eV and atom and averaged over about 0.1 eV, is highest (1.70) at +1.40 eV. Within 1.5 eV of the Fermi level it is lowest (0.32) at the lower end of that range.", "The remaining notes are on the crystal's structure and ground state.", "The magnetic order is undecided, since the lowest states are too close to rank with confidence. DFT often gives a metal weak moments that the real one lacks, so this one's may not be real."]}, "run_times": {"this_property": ["Our DFT code, r²SCAN single point with density of states (10 atoms, 243 k-points, 1,156-point k-mesh for the density of states, spin-polarised): 50 s on 16 vCPUs (AMD EPYC)."]}}